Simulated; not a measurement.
{"formula": "RhTi2Te4", "space_group": "C2/m", "property": "plasma frequency and Fermi velocity", "method": {"name": "r²SCAN", "program": "The DFT code and BoltzTraP2 26.3.1", "known_error": "In our tests on 28 metals, its plasma frequencies missed the measured ones by 13% in the median and were mostly too high, most of all in the magnets Fe and FeSn, at 1.7 and 2.6 times the measured."}, "notes": ["BoltzTraP2 interpolated the bands from 3961 irreducible k-points. The sums over the Fermi surface are at 300 K, without spin–orbit coupling. The plasma frequency is Drude's, unscreened. All electrons are taken to have one mean free path λ, which isn't calculated. Correlations that make electrons heavier are left out.", "These are the figures of the magnetic order that is given, and can change much with that order."], "caution": "The crystal's structure or ground state is in some doubt; see the notes after the results.", "structure": {"cell": {"a": 14.064, "b": 3.887, "c": 6.796, "beta": 117.07}, "sites": [["Rh", "2a", 0, 0, 0], ["Ti", "4i", 0.2543, 0, 0.2862], ["Te", "4i", 0.1085, 0, 0.4469], ["Te", "4i", 0.3709, 0, 0.0306]], "relaxed_in": "r²SCAN", "starting_structure": "a calculated one from the Open Quantum Materials Database"}, "values": {"plasma_frequency_eV": 1.52, "rms_fermi_velocity_1e5_m_per_s": 2.1, "resistivity_times_mean_free_path_1e-16_ohm_m2": 49.6, "lowest_plasma_frequency_eV": 1.15, "highest_plasma_frequency_eV": 1.83, "resistivity_times_mean_free_path_along_best_axis_1e-16_ohm_m2": 37.6, "resistivity_times_mean_free_path_along_worst_axis_1e-16_ohm_m2": 75.5}, "ground_state": {"method": "r²SCAN", "program": "dft", "energy_above_hull_meV_per_atom": 59, "magnetic_order": "antiferromagnetic"}, "notes_on_the_results": {"notes": ["The plasma frequency is 1.83 eV at 8° from a, 1.50 along b and 1.15 at 8° from the normal to the ab plane, with a root mean square of 1.52. On their own k-mesh, these sums have 0.47 states per eV and atom at the Fermi level.", "The resistivity times λ is 37.6 × 10⁻¹⁶ Ω m² at 7° from a, 48.4 along b and 75.5 at 7° from the normal to the ab plane, with a harmonic mean of 49.6.", "The remaining notes are on the crystal's structure and ground state.", "Only some starts reach its moments, and DFT often gives such a metal moments that the real one lacks, so this one's may not be real."]}, "run_times": {"this_property": ["r²SCAN single point with band energies, 17 runs (14 atoms, 320 k-points, spin-polarised): from 56 s (bands at 566 k-points) to 3.4 min (bands at 320 k-points) on 16 vCPUs, summing to 35 min.", "BoltzTraP2, band interpolation and Boltzmann transport, 4 runs (14 atoms, 20 bands): from 4 s (74 irreducible k-points) to 15 s (1,385 irreducible k-points) on 4 vCPUs (AMD EPYC), summing to 32 s.", "BoltzTraP2, band interpolation and Boltzmann transport (14 atoms, 20 bands, 3,961 irreducible k-points): 43 s on 32 vCPUs (Intel Xeon).", "Together these used 9.8 vCPU-hours."]}}